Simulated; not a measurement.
{"formula": "Bi6SeO12", "space_group": "R-3", "property": "point defect", "of": {"defect": "V on Bi's site"}, "method": {"name": "r²SCAN supercell at one k-point, searched from several starting structures in PBEsol, relaxed in VASP, given its energies by single points in our DFT code, corrected for its size, and set against HSE06's band edges", "program": "VASP 6.6.1 for the supercells' structures, with our DFT code for their energies, our DFT code for the band edges and the permittivity, and pydefect 0.10.1 for the correction", "known_error": "Twenty-nine levels of Ti to Cu, nearly all in tetrahedral semiconductors, were 0.2 eV from measured ones on average, but both in gaps of over 3.5 eV were 0.8 too high; formation energies were 0.5 eV off for Schottky and Frenkel pairs, nearly all in halides, and a like calculation of neutral oxygen vacancies was 0.8 eV off. All those tests but the oxygen vacancies' had VASP's energies for the supercells, and not our DFT code's. The cells weren't relaxed again in our DFT code, which would usually change the energies only slightly."}, "notes": ["Charges from +2 to 0 were calculated, in a supercell of 76 atoms whose images lie 10.4 Å apart. There, at one mean-value k-point, away from Γ, VASP relaxed 16 defect structures with PBEsol, and then, with r²SCAN, the best at each charge that the defect held. A relaxation stops, often at its first step in the second functional, once it is predicted to gain under 4 meV more in the first or 8 meV in the second, and that gain is counted. One that runs out of steps may have up to 50 meV left. The size correction (after Kumagai and Oba) uses a static permittivity of 25 to 46 by axis.", "Only the nearest neighbours are listed, so longer bonds may be left out. In such a compound of Bi, HSE06's gap may be too wide as well as too narrow, and the levels' depths err with it. The edges' error also passes into the formation energies of charged states, and of those with a shallow or localised carrier.", "The remaining notes are on the crystal's structure and ground state.", "With spin–orbit coupling a gap in r²SCAN is usually too narrow, so it needn't be nearer the real one than the gap without."], "caution": "Some of these results are doubtful; see the notes after them.", "structure": {"cell": {"a": 10.412, "c": 9.186}, "sites": [["Bi", "18f", 0.0471, 0.2372, 0.6597], ["Se", "3a", 0, 0, 0], ["O", "18f", 0.0363, 0.161, 0.8894], ["O", "18f", 0.0399, 0.203, 0.3922]], "relaxed_in": "r²SCAN", "starting_structure": "a calculated one from the Alexandria database"}, "values": {"host_band_gap_eV": 3.03, "stable_charges": [2, 0], "further_charges_may_be_stable": true, "transition_levels": [{"charges": "+2/0", "above_valence_band_eV": 0.7, "below_conduction_band_eV": 2.32}], "formation_energy_with_fermi_level_at_valence_band_top_eV": {"+2": -1.34, "0": 0.07}, "formation_energy_with_fermi_level_in_mid_gap_eV": 0.07, "growth_for_these_energies": {"chemical_potentials_from_elements_at_0_K_eV": {"V": -8.07, "Bi": -2.31}, "in_equilibrium_with": ["the phases into which the crystal would decompose, in its place", "solid Bi₁₀O₁₂(SeO₄)₃ (structure by analogy)", "solid Bi₁₄O₂₀(SeO₄) (structure by analogy)", "solid Bi₂O₂(SeO₃) from the Materials Project", "solid Bi₂₄V₂O₄₁ from the Materials Project"]}}, "ground_state": {"method": "r²SCAN", "program": "our DFT code", "energy_above_hull_meV_per_atom": 103, "magnetic_order": "none"}, "notes_on_the_results": {"notes": ["Aligned by the mean electrostatic potential, HSE06's valence-band top lies 0.47 eV below r²SCAN's, and its conduction-band bottom 0.30 eV above r²SCAN's, whose gap is 2.25 eV with the supercell's settings. These values leave out spin–orbit coupling, which narrows the ground state's gap by 0.13 eV. Unless it is said below, a deep level stays put while those edges move, so its depth changes by that edge's shift.", "The formation energies and levels are from single points in our DFT code with r²SCAN, at the same k-point, on the structures that VASP relaxed: the perfect cell's and the defect's at charges of +2, +1 and 0. The elements' energies are our DFT code's too, as the chemical potentials are. The structures, the spins and the orbitals that decide which states count are VASP's. So are r²SCAN's own gap and band edges above.", "The level (+2/0) takes more than one electron at once (negative U), and there the charge +1 lies 1.11 eV higher.", "At a charge of +2, it has 4 O at 1.72 to 1.77 Å, where Bi had 4 O at 2.17 to 2.48 Å (of which 1 O is now 2.95 Å away), and lies 0.7 Å off the site, and one O atom has moved 1.3 Å towards the defect's site. At a charge of 0, it has 4 O at 1.69 to 1.78 Å, where Bi had 4 O at 2.17 to 2.48 Å (of which 1 O is now 2.84 Å away), and one O atom has moved 1.3 Å towards the defect's site.", "By these energies the crystal can't form from O₂ at 1000 K and 1 bar (−1.10 eV for O), so, of the growths that its competing phases allow, the one that needs the least of that gas is taken, whether or not it is the best. These energies put the crystal 103 meV per atom above its competing phases of other formulas, so it is taken as level with them, which narrows the chemical potentials' range or fixes them.", "At a charge of +1 at least one starting structure didn't settle, or rearranged the whole cell, and is left out. Where V has a partly filled d or f shell, its levels are less sure, since r²SCAN misplaces such a shell. No run was made at a negative charge, since the search stops where PBEsol shows no level of the defect's own for more electrons, so such a state isn't ruled out.", "With the Fermi level at the valence-band top, the formation energy is 0.47 eV at a charge of +1. By these runs that charge is never stable.", "With the Fermi level less than 0.67 eV above the valence-band top its energy is below zero, so it would form until it had pushed the Fermi level back. No growth is in equilibrium with so unstable a crystal. Its own atoms' chemical potentials are on average 0.10 eV higher than those that are used, and one element's may be many times that, which would shift the formation energies, but not the levels.", "The remaining notes are on the crystal's structure and ground state.", "Without spin–orbit coupling, a wide gap in r²SCAN of an oxide of Bi is typically within about 10% of the measured edge of absorption."]}, "run_times": {"this_property": ["Our DFT code, r²SCAN single point, 6 runs: from 24 s (19 atoms, 54 k-points) to 86 s (76 atoms, 1 k-point) on 4 vCPUs, summing to 5.3 min.", "Our DFT code, HSE06 single point with band energies (19 atoms, 54 k-points, bands at 2 k-points): 99 s on 16 vCPUs (AMD EPYC).", "Our DFT code, r²SCAN single point with band energies (19 atoms, 80 k-points, bands at 4 k-points): 16 s on 4 vCPUs (Intel Xeon 6975P-C).", "Our DFT code, r²SCAN DFPT Γ-point phonons, permittivity and Born charges with their ground state (19 atoms, 4×4×4 k-mesh, further k-points of its own for the field's response): 3.6 min on 4 vCPUs (Intel Xeon 6975P-C).", "pydefect, finite-size charge corrections, 11 runs: 2 to 3 s each on 4 vCPUs, summing to 27 s.", "Its runs, timed or not, include those on the perfect crystal, and any on an element, but not those behind its hull of competing phases."]}}